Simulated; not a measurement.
{"material": "amorphous SiO₂/largely crystalline HfO₂ with an oxide layer of 50% Ti and 50% U", "family": "dipole layers between amorphous silica and largely crystalline hafnia", "design": {"dopant": "U", "codopant": "Ti", "share": 50}, "added_cations_1e14_per_cm2": {"Ti": 3.63, "U": 3.63}, "method": "Learned potentials made this structure. NEP89 quenched the two films, and PET-MAD relaxed them, and then, with every mass set to 25 u, melted the middle of the stack at 5000 K, held it at 3200 K for 4.5 ps, cooled it to 1400 K in 9 ps and then to 100 K, and relaxed it. r²SCAN at 500 eV (PAW, Γ point, dipole correction) then relaxed it for up to 12 steps, towards 0.12 eV/Å. Atoms tagged 0 stayed where the potentials put them, and those tagged 2 moved as one body. The undoped stacks' and crystalline oxides' values were calculated beforehand in the DFT code, with the same PAW files. A threshold shift is the vacuum step of a blank, which is the same stack with a layer of HfO₂, less this stack's.", "check_against_measurements": "This method missed its check: for six elements, differences between mean shifts were 0.32 V off, where 0.25 was allowed and predicting no change gives 0.44. That supports a large change's direction, and not its size. The other quantities are unchecked. Measured with Ti alone, in other stacks: about +0.25 V for 1 nm of its oxide (Maeng et al., Applied Physics Letters 96, 082905, 2010). No measured shift was compared for U.", "limits": "There is no silicon channel, gate metal or fixed charge, and the layer was put at the interface by hand. The potentials have no explicit long-range electrostatics. PET-MAD's energies favour large dipoles more than r²SCAN's do, so it probably exaggerates differences between layers. The slab's free faces can set its gap. The melt's height is fixed by an assumed volume for each oxide, which the added thickness mostly repeats.", "note": "This is one small glass. Its step scatters from glass to glass by 0.6 to 1.2 V, depending on the layer, so only the mean of many is a prediction. A state's shares are as the DFT code divides it among the atoms, and another division would give other shares.", "zero_of_the_shifts": "The blank only adds HfO₂ to HfO₂, which should shift nothing, yet its vacuum step lies 0.26 ± 0.05 V from that of the stack with no layer, for an unknown cause. So the zero of these shifts is unsure by about that much, and those from the blank were mostly more negative than the measured ones. This layer's mean shift is negative from the blank and positive from the stack with no layer, so the calculation doesn't show which way it moves a threshold.", "threshold_shift_of_all_cells_V": {"mean": -0.193, "standard_error": 0.068, "cells": 116, "mean_from_the_stack_with_no_layer": 0.072}, "r2SCAN": {"vacuum_step_hafnia_less_silica_eV": -0.832, "slab_gap_eV": 1.542, "highest_filled_state_shares": {"Si": 0.0, "O": 0.95, "Hf": 0.05, "Ti": 0.0, "U": 0.0}, "lowest_empty_state_shares": {"Si": 0.0, "O": 0.11, "Hf": 0.01, "Ti": 0.0, "U": 0.88}, "threshold_shift_V": -0.641, "largest_force_left_eV_per_angstrom": 0.097, "dopants": {"Ti": {"effective_coordination_number": 4.37, "oxygen_bond_angstrom": 1.861, "share_of_its_oxygens_on_Si": 0.22, "share_of_its_oxygens_on_Hf": 0.5}, "U": {"effective_coordination_number": 4.7, "oxygen_bond_angstrom": 2.036, "share_of_its_oxygens_on_Si": 0.0, "share_of_its_oxygens_on_Hf": 0.68}}, "Si_O_Si_bridges": 44, "oxygens_on_one_Si": 8, "O_O_bonds": 0}, "structure_from_the_learned_potentials": {"cell_angstrom": [10.5, 10.5, 30.0], "elements": "Si Si O O O O O Si O O Si O O O Si O O O Si O O Si Si O O O O Si O O O O Si O Si O Si O Si O O O O O Si O Si Si Si O O Si Si O O O O O O Si O O O O O Si O Si Si O Si O O O O Hf O Hf Hf Hf O O O O O O Hf Hf Hf O O O Hf Hf Hf O O O O O Hf O O O O Hf Hf O O Hf O Hf O O O Hf Hf O O O Hf Hf O O Hf O Hf Hf O Hf O Hf O O O O O O O O O O O O O O Ti Ti Ti O U O U O O U O O O O U O O Ti O O O O O O O O", "tags": "0001110101000000110010010001101100011110110111111000000001011011000101102221221221121121121221121121222211112222121212121211112221221111111122221111111111111111111111111111", "positions_angstrom": [[7.484, 8.54, 6.267], [7.099, 0.85, 6.255], [1.597, 6.34, 5.924], [4.742, 10.12, 11.996], [5.708, 4.328, 12.303], [1.767, 7.718, 18.945], [4.735, 9.194, 8.933], [1.337, 9.826, 11.09], [6.748, 2.186, 5.389], [0.033, 8.906, 11.124], [2.865, 2.581, 6.392], [6.34, 3.605, 7.499], [8.898, 7.745, 6.313], [1.711, 3.65, 5.955], [1.023, 4.974, 6.566], [5.766, 0.5, 7.155], [4.562, 6.179, 10.796], [8.415, 5.366, 11.893], [5.43, 6.338, 6.03], [4.28, 2.982, 5.752], [6.044, 1.856, 11.665], [6.027, 9.98, 8.405], [9.657, 0.68, 8.085], [9.864, 3.002, 11.303], [5.428, 6.012, 7.645], [2.886, 7.628, 7.881], [1.308, 4.886, 8.168], [5.273, 4.744, 10.805], [2.052, 6.635, 10.125], [9.919, 5.189, 6.374], [6.386, 0.239, 9.798], [0.419, 5.17, 15.57], [6.574, 5.019, 8.282], [10.076, 2.051, 8.88], [5.82, 3.424, 5.958], [1.796, 3.019, 10.188], [5.255, 0.702, 10.894], [10.296, 10.441, 14.069], [3.101, 6.546, 11.386], [6.456, 7.503, 5.601], [3.898, 1.241, 10.158], [10.436, 5.29, 10.368], [7.07, 8.876, 7.815], [0.216, 7.859, 16.461], [6.122, 2.871, 12.908], [6.574, 4.828, 9.858], [9.808, 4.61, 11.674], [3.587, 9.336, 12.806], [9.049, 9.544, 10.749], [3.097, 2.569, 7.991], [2.08, 8.963, 5.795], [1.762, 10.338, 6.626], [2.645, 7.499, 6.277], [8.332, 1.097, 7.275], [2.472, 10.2, 8.069], [7.482, 9.965, 5.455], [10.321, 6.966, 8.325], [2.488, 9.106, 10.241], [4.007, 6.961, 5.587], [0.821, 6.005, 9.259], [2.034, 9.91, 12.556], [2.395, 1.121, 5.871], [9.251, 10.047, 9.194], [4.258, 3.749, 10.07], [0.201, 0.15, 6.955], [9.241, 6.435, 7.204], [7.943, 5.784, 7.895], [0.373, 2.256, 10.274], [3.154, 8.936, 8.803], [3.487, 7.829, 12.293], [3.245, 2.623, 9.584], [5.884, 4.93, 5.303], [5.625, 4.161, 22.681], [5.627, 7.662, 22.674], [8.152, 0.668, 22.875], [4.456, 3.506, 15.556], [8.15, 7.666, 22.872], [4.368, 0.661, 24.258], [5.971, 0.492, 20.421], [9.618, 4.164, 24.27], [2.898, 7.658, 22.865], [7.807, 0.166, 14.417], [10.004, 1.839, 19.144], [0.378, 0.674, 22.677], [9.77, 7.848, 13.65], [1.223, 5.936, 21.017], [4.37, 4.159, 24.264], [3.716, 0.033, 16.168], [0.359, 0.703, 20.481], [5.658, 2.413, 24.638], [4.52, 9.218, 20.363], [0.374, 4.162, 22.687], [9.618, 7.665, 24.259], [0.5, 7.84, 20.461], [7.196, 4.172, 20.311], [3.219, 2.407, 24.693], [3.848, 1.948, 16.557], [9.724, 7.222, 19.026], [0.41, 9.416, 24.621], [4.406, 6.563, 19.654], [1.787, 9.412, 23.154], [0.376, 7.66, 22.676], [2.902, 0.664, 22.868], [3.22, 9.409, 24.679], [9.096, 4.289, 20.251], [8.335, 9.136, 18.577], [0.487, 4.137, 20.481], [3.542, 9.528, 14.394], [8.469, 5.92, 24.692], [9.622, 0.665, 24.262], [5.629, 0.672, 22.679], [1.782, 2.412, 23.167], [9.697, 9.524, 20.162], [5.658, 9.412, 24.626], [9.447, 10.21, 17.279], [7.034, 5.914, 23.163], [0.206, 1.099, 17.372], [8.15, 4.165, 22.884], [7.812, 8.232, 16.594], [3.22, 5.914, 24.69], [3.582, 7.348, 18.109], [7.037, 9.416, 23.162], [9.974, 2.401, 14.055], [4.159, 1.13, 19.721], [5.821, 7.61, 20.568], [6.837, 2.296, 20.963], [4.367, 7.659, 24.253], [1.782, 5.909, 23.166], [8.471, 9.415, 24.69], [8.17, 7.155, 12.786], [0.409, 5.916, 24.638], [7.034, 2.415, 23.169], [3.625, 9.422, 17.852], [7.026, 0.074, 18.825], [6.962, 9.324, 21.1], [1.742, 9.547, 20.975], [6.882, 5.947, 21.118], [1.593, 10.499, 16.057], [0.833, 4.646, 18.525], [1.412, 2.431, 21.048], [8.47, 2.414, 24.697], [5.658, 5.913, 24.63], [0.41, 2.411, 24.641], [2.899, 4.16, 22.881], [8.062, 8.343, 11.162], [7.626, 2.779, 13.501], [3.168, 10.194, 19.569], [7.015, 9.216, 15.234], [8.783, 1.17, 13.333], [5.199, 6.993, 16.838], [6.912, 6.151, 17.126], [5.616, 10.002, 15.948], [0.488, 6.263, 17.484], [0.113, 4.761, 13.09], [5.057, 2.465, 14.036], [0.794, 8.962, 14.566], [8.277, 5.506, 14.46], [6.758, 7.957, 13.94], [2.518, 6.147, 17.006], [1.561, 0.452, 18.821], [9.17, 3.973, 15.077], [2.875, 4.356, 14.808], [6.099, 4.556, 15.93], [1.652, 5.387, 14.034], [9.793, 2.767, 16.495], [1.796, 7.308, 14.427], [8.783, 0.348, 11.699], [2.524, 5.473, 12.417], [6.975, 7.587, 18.898], [8.738, 5.416, 17.086], [6.519, 4.661, 18.571], [0.876, 0.794, 10.716]]}, "structure_after_r2SCAN": {"cell_angstrom": [10.5, 10.5, 30.0], "elements": "Si Si O O O O O Si O O Si O O O Si O O O Si O O Si Si O O O O Si O O O O Si O Si O Si O Si O O O O O Si O Si Si Si O O Si Si O O O O O O Si O O O O O Si O Si Si O Si O O O O Hf O Hf Hf Hf O O O O O O Hf Hf Hf O O O Hf Hf Hf O O O O O Hf O O O O Hf Hf O O Hf O Hf O O O Hf Hf O O O Hf Hf O O Hf O Hf Hf O Hf O Hf O O O O O O O O O O O O O O Ti Ti Ti O U O U O O U O O O O U O O Ti O O O O O O O O", "tags": "0001110101000000110010010001101100011110110111111000000001011011000101102221221221121121121221121121222211112222121212121211112221221111111122221111111111111111111111111111", "positions_angstrom": [[7.484, 8.54, 6.267], [7.099, 0.85, 6.255], [1.597, 6.34, 5.924], [4.674, 10.068, 12.012], [5.725, 4.262, 12.31], [1.651, 7.468, 19.089], [4.735, 9.194, 8.933], [1.309, 9.795, 11.102], [6.748, 2.186, 5.389], [0.007, 8.865, 11.127], [2.865, 2.581, 6.392], [6.34, 3.605, 7.499], [8.898, 7.745, 6.313], [1.711, 3.65, 5.955], [1.023, 4.974, 6.566], [5.766, 0.5, 7.155], [4.556, 6.143, 10.877], [8.383, 5.326, 11.921], [5.43, 6.338, 6.03], [4.28, 2.982, 5.752], [6.018, 1.777, 11.708], [6.027, 9.98, 8.405], [9.657, 0.68, 8.085], [9.859, 2.998, 11.291], [5.428, 6.012, 7.645], [2.886, 7.628, 7.881], [1.308, 4.886, 8.168], [5.274, 4.713, 10.824], [2.054, 6.59, 10.142], [9.919, 5.189, 6.374], [6.372, 0.211, 9.818], [0.357, 4.962, 15.616], [6.574, 5.019, 8.282], [10.076, 2.051, 8.88], [5.82, 3.424, 5.958], [1.794, 2.985, 10.194], [5.218, 0.646, 10.912], [10.232, 10.336, 14.119], [3.069, 6.483, 11.427], [6.456, 7.503, 5.601], [3.886, 1.217, 10.16], [10.409, 5.311, 10.391], [7.07, 8.876, 7.815], [0.138, 7.672, 16.518], [6.071, 2.801, 12.939], [6.559, 4.828, 9.859], [9.787, 4.591, 11.682], [3.517, 9.289, 12.836], [9.026, 9.505, 10.762], [3.097, 2.569, 7.991], [2.08, 8.963, 5.795], [1.762, 10.338, 6.626], [2.645, 7.499, 6.277], [8.332, 1.097, 7.275], [2.472, 10.2, 8.069], [7.482, 9.965, 5.455], [10.321, 6.966, 8.325], [2.465, 9.093, 10.237], [4.007, 6.961, 5.587], [0.809, 5.992, 9.269], [1.973, 9.867, 12.585], [2.395, 1.121, 5.871], [9.234, 10.051, 9.214], [4.254, 3.733, 10.079], [0.201, 0.15, 6.955], [9.241, 6.435, 7.204], [7.943, 5.784, 7.895], [0.367, 2.235, 10.283], [3.154, 8.936, 8.803], [3.406, 7.786, 12.318], [3.245, 2.604, 9.586], [5.884, 4.93, 5.303], [5.427, 3.892, 22.811], [5.429, 7.392, 22.805], [7.954, 0.399, 23.006], [4.385, 3.346, 15.619], [7.951, 7.397, 23.002], [4.17, 0.392, 24.389], [5.77, 0.238, 20.558], [9.42, 3.894, 24.401], [2.7, 7.389, 22.996], [7.736, 0.021, 14.516], [9.8, 1.578, 19.261], [0.18, 0.405, 22.807], [9.668, 7.808, 13.721], [1.056, 5.687, 21.151], [4.172, 3.89, 24.394], [3.627, -0.168, 16.25], [0.185, 0.447, 20.608], [5.46, 2.144, 24.768], [4.329, 8.907, 20.381], [0.176, 3.892, 22.818], [9.42, 7.395, 24.39], [0.346, 7.579, 20.584], [7.043, 3.902, 20.461], [3.021, 2.138, 24.823], [3.778, 1.75, 16.569], [9.611, 6.969, 19.11], [0.212, 9.147, 24.752], [4.285, 6.264, 19.752], [1.588, 9.143, 23.284], [0.178, 7.391, 22.807], [2.704, 0.395, 22.998], [3.021, 9.14, 24.81], [8.942, 4.013, 20.402], [8.157, 8.925, 18.72], [0.335, 3.901, 20.607], [3.468, 9.441, 14.433], [8.27, 5.65, 24.822], [9.424, 0.396, 24.392], [5.431, 0.402, 22.809], [1.584, 2.142, 23.297], [9.52, 9.264, 20.284], [5.46, 9.143, 24.756], [9.246, 9.996, 17.37], [6.836, 5.645, 23.294], [-0.019, 0.905, 17.5], [7.952, 3.896, 23.014], [7.657, 7.98, 16.707], [3.022, 5.645, 24.82], [3.476, 7.134, 18.252], [6.839, 9.147, 23.293], [9.919, 2.32, 14.041], [3.95, 0.868, 19.86], [5.666, 7.33, 20.702], [6.651, 2.023, 21.085], [4.169, 7.39, 24.384], [1.584, 5.64, 23.296], [8.273, 9.146, 24.82], [8.087, 7.094, 12.822], [0.21, 5.647, 24.768], [6.836, 2.146, 23.299], [3.458, 9.197, 17.9], [6.836, -0.156, 18.956], [6.755, 9.062, 21.219], [1.558, 9.303, 21.088], [6.731, 5.681, 21.243], [1.457, 10.263, 16.13], [0.688, 4.463, 18.648], [1.218, 2.17, 21.162], [8.272, 2.145, 24.828], [5.46, 5.644, 24.761], [0.212, 2.142, 24.771], [2.7, 3.891, 23.012], [8.039, 8.302, 11.203], [7.55, 2.662, 13.595], [2.969, 9.931, 19.655], [6.949, 9.047, 15.342], [8.707, 1.02, 13.416], [5.073, 6.684, 16.959], [6.813, 5.912, 17.248], [5.526, 9.784, 16.065], [0.376, 6.063, 17.564], [0.057, 4.721, 13.124], [4.959, 2.417, 14.031], [0.707, 8.847, 14.663], [8.228, 5.412, 14.525], [6.674, 7.84, 14.009], [2.405, 5.955, 17.122], [1.363, 0.199, 18.913], [9.098, 3.837, 15.093], [2.856, 4.276, 14.871], [6.081, 4.319, 16.007], [1.621, 5.29, 14.074], [9.647, 2.543, 16.519], [1.723, 7.184, 14.443], [8.747, 0.282, 11.754], [2.496, 5.396, 12.451], [6.853, 7.333, 19.026], [8.658, 5.204, 17.127], [6.462, 4.43, 18.682], [0.836, 0.764, 10.739]]}, "run_times": ["melt and quench of 2 cells with the learned potential PET-MAD, 64 runs (172 atoms): 2,239 to 7,518 s each on 4 vCPUs (AMD EPYC, Intel Xeon).", "r²SCAN relaxation, 127 runs (172 atoms): 419 to 7,161 s each on 16 vCPUs (AMD EPYC, Intel Xeon).", "HSE06 single point, 3 runs (172 atoms): 728 to 854 s each on 16 vCPUs (AMD EPYC)."]}